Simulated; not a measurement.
{"property": "core-level binding energies and their shifts (XPS)", "surface": "bare Rh(111)", "species": "C6H6 (benzene), adsorbed whole. 6 of its C are each bonded to 1 Rh of the surface.", "structure_from": "r²SCAN+rVV10 in our DFT code relaxed it, after a search with a learned potential. It's the lowest structure found in which the adsorbate stays whole, and its reactions, which may lead lower, weren't searched for. In that functional it lies at -2.80 eV from the clean slab and the free adsorbate.", "series": ["Core levels after adsorption of substituted benzenes on bare Rh(111), changing the substituent", "Core levels after adsorption of aromatic rings on bare Rh(111), changing the ring", "Core levels after adsorption of C6H6 on the close-packed faces of bare metals, changing the metal"], "slab": "The slab was cut from the bulk crystal, with 4 atomic layers. The lowest 2 are held at the bulk's places. Here its cell has 64 Rh, 6 C and 6 H in all, on 0.99 nm², which makes 1.01 of the added species per nm².", "definition": "A binding energy is the energy that takes one electron out of that atom's core shell, with the other electrons relaxed and the nuclei held, as in the main line of an X-ray photoelectron spectrum (XPS). It counts from the Fermi level. For a shift from a gas, the clean face's work function is added. A shift is this line less the other, so that a positive one is a higher binding energy. Its initial-state part is the change in the depth of the shell's Kohn–Sham level without a hole, and its final-state part is the rest, which is negative where the hole is better screened. Satellites, multiplets and vibrations are left out.", "method": "Plane-wave PAW DFT in VASP 6.6.1, in r²SCAN, RPBE and PBEsol, all on that one structure, with a cutoff of 450 eV, real-space projectors, Gaussian smearing of 0.15 eV, a Γ-centred 3×3 mesh, and the Coulomb kernel cut off across the vacuum. The PAW files are Rh, C and H. Each energy is the difference of two self-consistent total energies, with and without the hole (ΔSCF). The hole is spherical and has no spin, and the rest of the core is frozen. The runs have no spin. The electron goes to the Fermi level. Our own classical correction, for a charge and its mirror image with the calculated dipole, takes out the repulsion of the hole's periodic images. Charges are Bader's, from critic2, and count the hole's own. They're only a rough guide to a shift, since a hole makes its atom's basin swell, and the border between two atoms of one element moves easily. So a species' gain of Bader electrons overstates what the hole draws from the slab, most of all where its atom is bonded to the surface. A bond here is a distance within about 0.4 Å of the sum of two covalent radii.", "scale": "The calculation gives only differences, so each functional is made to match one measured line of each element, which no shift depends on: C 1s at 290.84 eV in CH4 gas (as given by Wang and Chong, 2025); Rh 3d5/2 at 307.2 eV from the Fermi level in rhodium (as given by the X-Ray Data Booklet).", "known_errors": "Our lab check was on faces of metals, clean and with atoms or small molecules. r²SCAN missed 19 measured shifts of the substrate's own top atoms by 0.07 eV on average, or 20% of their mean size (RPBE by 0.06 eV and PBEsol by 0.06 eV), and by 0.1 at most, and had the right sign in 15 of the 15 of 0.2 eV or more. It missed 34 binding energies by 0.20 eV on average, or 0.05% (RPBE by 0.26 eV and PBEsol by 0.27 eV), and by 0.7 at most. In a change of those from one species or surface to another it missed by 0.29 eV, or 23% of the changes' mean size. That met our own marks. It had no case like this one, with such a species on this sort of substrate, so these values' errors may be larger. On the molecules by which we chose the PAW files, r²SCAN's shifts differed on average from those of all-electron PySCF, whose whole core relaxes, by 0.05 eV for C (1%; 10 molecules; 0.03 eV in the final-state part alone). No all-electron calculation has tested the frozen core of Rh. In tests on Al, Cu or Ru, a line moved by 0.02 eV on average and 0.07 at most with the holes twice as far apart, at the same coverage (6 holes, in PBEsol); by 0.01 eV on average and 0.02 at most with a finer k-mesh (6 holes, in PBEsol); by 0.04 eV on average and 0.14 at most with a cutoff of 600 eV and exact projectors (6 holes, in r²SCAN). At the top of a tall species the holes' distance moved one by 0.11 eV. No thicker slab of a metal was tested. No shift of a surface species from a free molecule was checked against measurements, and such a one also has the error of the face's vacuum level. The lines are for this coverage, and include the field of the species in the other cells. In three PBEsol tests outside metals, a quarter of the coverage moved a line by 0.14 to 0.37 eV, or 14 to 27% of the species' change to the vacuum level. A line also depends on its structure: bonds 0.02 Å shorter moved one molecule's Hf 4f by 0.22 eV.", "substrate": {"about": "Its own lines are of a hole in a supercell of 64 atoms of the bulk crystal, at the slab's calculated lattice. The scales' crystals have lattices of their own, so even a pure metal's line can differ a little from the one that sets its scale.", "binding_energy_eV": {"Rh 3d5/2": {"r²SCAN": 307.22, "RPBE": 307.22, "PBEsol": 307.22}}, "clean_face's_work_function_eV": {"r²SCAN": 5.14, "RPBE": 4.97, "PBEsol": 5.29}, "work_function_with_the_species_in_r²SCAN_eV": 4.13}, "lines": [{"line": "C 1s", "atom": "C1", "which_is": "C in C6H6, bonded to H and 2 C, and to Rh of the surface", "atoms_like_it_with_itself": 6, "bond_lengths_ang": {"H": [1.08], "C": [1.43, 1.46], "surface Rh": [2.17]}, "height_over_the_clean_face's_outermost_heavy_atom_ang": 2.2, "binding_energy_eV": {"r²SCAN": 284.3, "RPBE": 284.3, "PBEsol": 284.36}, "shifts": [{"from": "free C6H6's C bonded to H and 2 C", "eV": {"r²SCAN": -0.88, "RPBE": -0.96, "PBEsol": -0.76}, "initial-state_part_in_r²SCAN_eV": 1.95, "final-state_part_in_r²SCAN_eV": -2.83}], "in_r²SCAN": {"bader_charge_without_and_with_the_hole_e": [-0.1, -1.18], "species'_gain_of_bader_electrons_with_the_hole": 0.84, "correction_for_the_hole's_images_already_included_eV": -0.01}}, {"line": "Rh 3d5/2", "atom": "Rh2", "which_is": "surface Rh bonded to 9 Rh, and to 2 C of the species", "atoms_like_it_with_itself": 3, "bond_lengths_ang": {"Rh": "2.67 to 2.79", "species C": [2.17, 2.17]}, "height_over_the_clean_face's_outermost_heavy_atom_ang": 0.2, "binding_energy_eV": {"r²SCAN": 307.15, "RPBE": 307.14, "PBEsol": 307.12}, "shifts": [{"from": "the substrate's own line", "eV": {"r²SCAN": -0.07, "RPBE": -0.08, "PBEsol": -0.1}, "initial-state_part_in_r²SCAN_eV": -0.32, "final-state_part_in_r²SCAN_eV": 0.25}], "in_r²SCAN": {"bader_charge_without_and_with_the_hole_e": [0.06, -0.06], "correction_for_the_hole's_images_already_included_eV": 0.0}}], "agreement_of_the_functionals": {"shifts_whose_sign_they_agree_on": 1, "shifts_whose_sign_they_disagree_on": 0, "other_shifts_within_0.1_eV_of_zero_in_one_or_more": 1, "their_mean_span": "0.12 eV, or 25% of the shifts' mean size"}, "clean_face's_top_atoms'_binding_energies_in_r²SCAN_eV": ["Rh bonded to 9 Rh, 0.0 Å deep: 306.79", "Rh bonded to 12 Rh, 2.2 Å deep: 307.41"], "structure": {"about": "In Å, with z along the outward normal. The atoms with lines are numbered, and the rest of the species and the slab's nearest atoms follow.", "cell_ang": [[10.714, 0.0, 0.0], [-5.357, 9.279, 0.0], [0.0, 0.0, 20.0]], "atoms": ["C1 0.00 0.00 0.00", "Rh2 0.71 0.33 -2.02", "C 2.15 -1.26 0.00", "C 1.43 0.00 0.00", "C -0.73 -1.26 0.00", "C -0.02 -2.50 0.00", "C 1.44 -2.50 0.00", "H 3.18 -1.25 0.35", "H 1.95 0.88 0.35", "H -0.53 0.88 0.35", "H -1.75 -1.25 0.35", "H -0.51 -3.39 0.35", "H 1.94 -3.39 0.35", "Rh -0.66 -2.05 -2.02", "Rh 2.09 -2.05 -2.02", "Rh 2.06 2.63 -2.21", "Rh -0.63 2.64 -2.21", "Rh 3.43 0.31 -2.22", "Rh -2.00 0.31 -2.22", "Rh -0.60 1.05 -4.34", "Rh 2.05 1.05 -4.34", "Rh 0.72 -1.26 -4.31", "Rh 6.08 4.89 -2.22", "Rh 4.76 -2.04 -2.21", "Rh 3.38 4.92 -2.21", "Rh 7.39 -2.04 -2.21", "Rh -1.94 4.92 -2.21"]}, "run_times": ["the ground state of a slab in VASP, in PBEsol and then RPBE and then r²SCAN (76 atoms): 2,505 s on 16 vCPUs (AMD EPYC).", "a core hole of a slab in VASP, in PBEsol and then RPBE and then r²SCAN, 2 runs (76 atoms): 1,567 to 1,782 s each on 16 vCPUs (AMD EPYC)."]}